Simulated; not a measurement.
{"formula": "La2Au3Zn5", "space_group": "Ibam", "property": "optical response and colour of a metal", "method": {"name": "r²SCAN", "program": "dft", "known_error": "In our tests on 21 metals, its reflectance near 633 nm missed the measured one by 4 percentage points in the median, but by 19 to 28 in copper, TiN and AuAl₂, and in an earlier test by 38 in VN."}, "notes": ["The spectrum is that of independent particles, without local fields or spin–orbit coupling. The free electrons' damping isn't calculated, but taken as 0.1 eV. The transitions between bands are smeared by 0.1 eV, and their lifetimes, which would smooth peaks and dips, are left out.", "A reflectance is a flat surface's at normal incidence, and the colour is that of its mirror reflection in daylight. They and ε are means over polarisations. The film is free-standing and has that mean ε, and the sunlight is AM1.5G. The sphere is far smaller than the wavelength, and a value for a range is a mean over photon energy.", "r²SCAN puts the filled d bands of Au too high, so any transitions from them begin too low, in a true metal by some tenths of an eV. r²SCAN misplaces the f levels of La, so the transitions from or to them are unreliable.", "The lowest plasmon is taken as the first energy at which ε₁ rises through zero with an ε₂ under 2, or under 5 if that zero is sharp. The strongest peak of energy loss can lie far higher. Over 8 eV ε₁ often grazes zero, so the plasmon can be many eV wide, and another zero could have counted. Its energy hasn't been tested against measurement."], "values": {"unscreened_plasma_energy_of_free_electrons_eV": 3.45, "least_unscreened_plasma_energy_over_polarisations_eV": 3.03, "polarisation_of_plasmon_and_onset": "along c", "lowest_plasmon_eV": 11.48, "interband_onset_eV": null, "reflectance_percent": {"450 nm": 54, "550 nm": 60, "633 nm": 66, "650 nm": 68}, "permittivity_at_633_nm": {"ε1": -9.6, "ε2": 12}, "interband_ε2": {"0.5 eV": 146, "0.75 eV": 76, "1 eV": 39, "1.25 eV": 28, "1.5 eV": 20, "2 eV": 12, "3 eV": 7.7, "5 eV": 7.3}, "plasmonic_quality_−ε1/ε2_at_633_nm": 0.79, "colour_CIELAB": {"L*": 82, "a*": 0, "b*": 6, "C*": 6}, "sunlight_absorbed_by_an_opaque_piece_percent": 31, "daylight_through_a_10_nm_film_percent": 33, "width_of_hyperbolic_range_eV": 0.0, "absorption_of_a_small_sphere_in_water_um2_per_um3": {"400 to 700 nm": 25, "700 to 1350 nm": 4.0}, "mean_interband_ε2_from_800_to_2500_nm": 54}, "structure": {"cell": {"a": 10.589, "b": 12.695, "c": 6.042}, "sites": [["La", "8j", 0.2299, 0.1266, 0], ["Au", "4a", 0, 0, 0.25], ["Au", "8j", 0.1566, 0.388, 0], ["Zn", "4b", 0.5, 0, 0.25], ["Zn", "8g", 0, 0.2814, 0.25], ["Zn", "8j", 0.1045, 0.8534, 0]], "relaxed_in": "r²SCAN", "starting_structure": "a calculated one from the Alexandria database"}, "ground_state": {"method": "r²SCAN", "program": "dft", "energy_above_hull_meV_per_atom": 13, "magnetic_order": "none"}, "notes_on_the_results": {"notes": ["The free electrons' plasma energy is 3.45 eV (3.0 along a, 3.4 along b and 3.9 along c). The plasmon is given for light polarised along c, where the crystal conducts best. With the transitions between bands, the lowest plasmon lies at 11.48 eV, where that polarisation's ε₁ rises through zero and ε₂, with the free electrons' part, is 1.1.", "For light polarised along c, the ε₂ of the transitions between bands is already over 1 at 0.3 eV, the lowest energy that is looked at, so no onset is given. A clear window, in which it stays under 1 just above the plasmon, is looked for only where the plasmon lies under 5 eV.", "At 633 nm, depending on the polarisation, it reflects 61% along a, 66% along b and 69% along c, a contrast of 8 points.", "The absorption of a small sphere of it in water has no strong, clear peak between 0.5 and 5 eV, but rises to 68 μm² per μm³ by 5 eV. The sphere's plasmon needs ε₁ near −3.5 and a small ε₂.", "From 3.62 eV to 3.84 eV, ε₁ is negative for one polarisation and positive for another. But to count as hyperbolic it has to be larger in size than ε₂ in both, and no such range is 0.05 eV wide. Within that stretch it comes nearest at 3.76 eV, where ε is −0.54 + 8.0i along a, 0.36 + 7.4i along b and −0.64 + 6.6i along c."]}, "run_times": {"this_property": ["r²SCAN single point with independent-particle optics (20 atoms, 160 k-points, 80-point k-mesh for the optics, 305 bands, k·p interpolation between the k-points): 70 s on 16 vCPUs (AMD EPYC)."]}}